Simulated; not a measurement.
{"formula": "Al2O3", "space_group": "Pna2_1", "property": "doping limits", "method": {"name": "r²SCAN supercells of the charged native defects, at one k-point, corrected for their size, and set against HSE06's band edges", "program": "VASP 6.6.1, with our DFT code for the band edges and the permittivity, and pydefect 0.10.1 for the correction", "known_error": "Where two crystals' limits differed by 0.75 eV or more, the one with the lower value had reached the higher measured carrier density in 26 of 26 p-type pairs, mostly against three oxides, and 36 of 47 n-type ones, and in wide gaps the limits can be too hopeful by 0.7 eV or more."}, "notes": ["A limit is the Fermi level at which the first of these native defects costs nothing, and says nothing of whether a dopant dissolves or is shallow.", "The remaining notes are on the crystal's structure and ground state.", "A real form can lie above another if it is made at high pressure or temperature. DFT can also misrank two forms, as r²SCAN puts rutile above anatase, and hcp Co above bcc.", "The gap in r²SCAN is typically 20 to 30% too narrow, by our tests."], "caution": "Some of these results are doubtful; see the notes after them.", "structure": {"cell": {"a": 4.837, "b": 8.312, "c": 8.937}, "sites": [["Al", "4a", 0.1732, 0.0305, 0], ["Al", "4a", 0.1837, 0.66, 0.0098], ["Al", "4a", 0.1861, 0.346, 0.7881], ["Al", "4a", 0.177, 0.3476, 0.2007], ["O", "4a", 0.0204, 0.8243, 0.1288], ["O", "4a", 0.0216, 0.4881, 0.6353], ["O", "4a", 0.0186, 0.1685, 0.1411], ["O", "4a", 0.1567, 0.6686, 0.3742], ["O", "4a", 0.157, 0.999, 0.4054], ["O", "4a", 0.1567, 0.3388, 0.3997]], "relaxed_in": "r²SCAN", "starting_structure": "a measured one from the Crystallography Open Database"}, "values": {"host_band_gap_eV": 7.0, "p_type_limit_above_valence_band_eV": 0.74, "n_type_limit_below_conduction_band_eV": 1.18, "growth_for_these_limits": "the best for each doping", "are_only_lower_bounds": true}, "ground_state": {"method": "r²SCAN", "program": "our DFT code", "energy_above_hull_meV_per_atom": 25, "magnetic_order": "none"}, "notes_on_the_results": {"notes": ["The limits are from vacancies of Al and O; interstitial Al and O; the antisites O on Al and Al on O. Of the sites of Al and O, only three each were calculated. Net charges are in brackets, with any spin. With its electrons paired, each is taken at its usual charges, or, if it has none, at growing charges of both signs, up to one that is too great for it, and beyond 4 only as far as its ions' full charges lead. Unpaired electrons are tried where one of those states has a level for them. A listed state needn't be the defect's stable one anywhere in the gap, and at a high charge may include carriers that the host traps beside it. The supercell has 80 atoms, and its images lie 9.6 Å apart. There, at one mean-value k-point, away from Γ, VASP relaxed 90 defect structures with PBEsol, and then, with r²SCAN, each defect's best at each charge that it held. A relaxation stops, often at its first step in the second functional, once it is predicted to gain under 4 meV more in the first or 8 meV in the second, and that gain is counted. One that runs out of steps may have up to 50 meV left. The size correction (after Kumagai and Oba) uses a static permittivity of 11.0 to 11.5 by axis.", "Aligned by the mean electrostatic potential, HSE06's valence-band top lies 0.92 eV below r²SCAN's, and its conduction-band bottom 0.08 eV above r²SCAN's, whose gap is 6.00 eV with the supercell's settings. The chemical potentials are bounded by the crystal's competing phases, calculated in our DFT code with r²SCAN at 0 K, and by O₂ at 1000 K and 1 bar, with free energies from CODATA and the NIST-JANAF tables. Any lower form of its own formula is ignored.", "p-type limit: 0.74 eV, counted from the valence-band top into the gap. With the Fermi level there, Al on O (5+) costs nothing. This is in the growth that favours p-type doping most, with chemical potentials, counted from the elements at 0 K, of −6.56 eV for Al and −1.10 eV for O, in equilibrium with O₂ gas at 1000 K and 1 bar.", "In that growth, with the Fermi level at the valence-band top, the formation energies, in the order in which the donors would pin it, are −3.70 eV for Al on O (5+), −1.45 eV for interstitial Al (3+), −0.79 eV for the O vacancy (2+), −0.61 eV for Al on O (4+, spin 1/2), 2.76 eV for Al on O (3+), 2.27 eV for the O vacancy (+, spin 1/2), 5.32 eV for O on Al (2+, spin 1/2), 7.82 eV for Al on O (2+, spin 1/2), 6.45 eV for O on Al (+) and 12.92 eV for Al on O (+). Al on O (5+) has 5 O at 1.70 to 1.89 Å, where O had 4 Al at 1.77 to 1.97 Å (of which 4 Al are now 2.67 to 4.03 Å away), and lies 2.1 Å off the site, and one O atom has moved 2.8 Å towards the defect's site.", "n-type limit: 1.18 eV, counted from the conduction-band bottom into the gap. With the Fermi level there, the Al vacancy (3−) costs nothing. This is in the growth that favours n-type doping most, with chemical potentials, counted from the elements at 0 K, of 0.00 eV for Al and −5.47 eV for O, in equilibrium with elemental Al.", "In that growth, with the Fermi level at the conduction-band bottom, the formation energies, in the order in which the acceptors would pin it, are −3.54 eV for the Al vacancy (3−), −0.65 eV for O on Al (5−), 1.07 eV for interstitial O (2−), 2.37 eV for O on Al (4−, spin 1/2), 1.44 eV for the Al vacancy (2−, spin 1/2), 5.07 eV for O on Al (3−), 5.65 eV for Al on O (3−), 5.69 eV for Al on O (2−, spin 1/2), 8.07 eV for O on Al (2−, spin 1/2), 5.52 eV for interstitial O (−, spin 1/2), 6.10 eV for Al on O (−) and 12.77 eV for O on Al (−). Around the Al vacancy (3−), one Al atom nearby moves 2.0 Å, to lie between two empty sites, and then has 6 O at 1.85 to 2.13 Å.", "HSE06 often falls short in a gap this wide. DD-RSH-CAM, a hybrid whose exact exchange follows the crystal's screening in r²SCAN, puts the band edges 9.1 eV apart, by our DFT code and without spin–orbit coupling. In oxides that is often 0.5 eV or more too wide. With its edges in place of HSE06's, the same defects would give a p-type limit of 2.28 eV and an n-type limit of 1.72 eV. In our tests on four oxides and nitrides, published n-type limits lay within about 0.2 eV of DD-RSH-CAM's, and three p-type ones between the two hybrids'.", "The O vacancy (3+), O on Al (3+) and Al on O (6+) are left out, since each doesn't hold that charge here, and takes electrons from the valence band or from distant atoms. Interstitial Al (2+) is left out, since it doesn't hold that charge here, and gives electrons to the conduction band or to distant atoms. Whether a defect holds a charge was tested only in PBEsol or r²SCAN, so a state that is left out might be held with the Fermi level between r²SCAN's band edge and HSE06's. The p-type limit lies beyond r²SCAN's own band edge, so such a state could pin the Fermi level sooner. One of the runs for O on Al (−) gave no usable energy, so a cheaper form may have been missed.", "A self-trapped hole in the perfect crystal, which isn't counted here, costs nothing with the Fermi level 1.28 eV above the valence-band top, so by this method it pins the Fermi level there first.", "A separate study of interstitial Al found a state at a charge of +3 that isn't counted here. In the same growth it would put the p-type limit at 1.48 eV, so the one that is given may be too hopeful.", "The remaining notes are on the crystal's structure and ground state.", "The crystal lies 25 meV per atom above another structure of this formula, a measured one (COD 2300448) in space group R-3c."]}, "run_times": {"this_property": ["Our DFT code, r²SCAN single point (40 atoms, 24 k-points): 17 s on 4 vCPUs (AMD EPYC).", "Our DFT code, HSE06 single point (40 atoms, 16 k-points): 67 s on 16 vCPUs (AMD EPYC).", "Our DFT code, r²SCAN single point with band energies (40 atoms, 54 k-points, bands at 4 k-points): 10 s on 16 vCPUs (AMD EPYC).", "Our DFT code, r²SCAN DFPT Γ-point phonons, permittivity and Born charges with their ground state (40 atoms, 24 k-points, further k-points of its own for the field's response): 94 s on 16 vCPUs (AMD EPYC).", "pydefect, finite-size charge corrections, 111 runs: 1 to 4 s each on 4 vCPUs, summing to 4.0 min.", "Our DFT code, r²SCAN DFPT permittivity and Born charges with their ground state (40 atoms, 24 k-points, further k-points of its own for the field's response): 20 s on 16 vCPUs (AMD EPYC).", "Our DFT code, RPA@r²SCAN dielectric matrix at one q-point with its ground state (40 atoms, 2 k-points, 1,499 empty bands, 150 eV screening cutoff): 49 s on 16 vCPUs (AMD EPYC).", "Our DFT code, DD-RSH-CAM single point (40 atoms, 16 k-points): 92 s on 16 vCPUs (AMD EPYC).", "Its runs, timed or not, include those on the perfect crystal, and any on an element, but not those behind its hull of competing phases."]}}